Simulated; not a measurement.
{"formula": "CuV4S8", "space_group": "F-43m", "property": "magnetocrystalline anisotropy and orbital moments", "method": {"name": "r²SCAN with spin–orbit coupling, by second variation with a local stand-in for r²SCAN's exchange–correlation kernel in the spins' response", "program": "dft", "known_error": "We haven't tested its orbital moments against measurements."}, "notes": ["Orbital moments are means over a site's atoms, within atomic spheres, in second variation, and positive where parallel to the atom's spin.", "The finest k-mesh has 216 points, with 129 empty bands and a smearing of 0.1 eV.", "An element's sites are numbered as they come in the structure.", "The remaining notes are on the crystal's structure and ground state.", "Without a U, r²SCAN can turn an insulating sulfide or selenide with moments into a metal, as r²SCAN did GaV₄S₈ in our tests, though most such metals had no gap in HSE06 either.", "r²SCAN can give a metal moments that are too large, or that the real one lacks, and can choose the wrong order."], "structure": {"cell": {"a": 9.677}, "sites": [["Cu", "4a", 0, 0, 0], ["V", "16e", 0.3873, 0.3873, 0.3873], ["S", "16e", 0.1338, 0.1338, 0.1338], ["S", "16e", 0.6264, 0.6264, 0.6264]], "relaxed_in": "r²SCAN", "starting_structure": "a calculated one from the Alexandria database"}, "values": {"anisotropy_constant_MJ_per_m3": null, "spin_magnetisation_T": 0.27, "orbital_moments_μB": {"spins along a": {"Cu": 0.014, "V": -0.02}}}, "ground_state": {"method": "r²SCAN", "program": "dft", "energy_above_hull_meV_per_atom": 6, "magnetic_order": "ferromagnetic"}, "notes_on_the_results": {"notes": ["Spin–orbit coupling is added to the collinear state by second variation. In r²SCAN the spin moments within atomic spheres are Cu −0.16, V 1.30, S1 −0.09, S2 −0.09 μB.", "The crystal and its order are cubic, so to second order in the coupling no direction is favoured. The fourth-order constant that is left isn't calculated. In a metal it is usually some hundredths of a MJ/m³, but can be much more where an atom has a large orbital moment."]}, "run_times": {"this_property": ["r²SCAN single point with force-theorem magnetic anisotropy (13 atoms, 6×6×6 k-mesh, spin-polarised): 1.7 min on 4 vCPUs (AMD EPYC)."]}}